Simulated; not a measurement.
{"formula": "KV3O8", "space_group": "P2_1/m", "property": "electric field gradients and quadrupole couplings", "method": {"name": "r²SCAN", "program": "dft", "known_error": "In our tests on 74 crystals, 83 quadrupole couplings of various elements lay typically 10% from the measured ones, and within 25% four times in five, though small ones can be far off."}, "notes": ["The gradients are for atoms at rest. Vzz is the tensor's principal value of largest size. A coupling is the size of eQVzz/h, for the isotope's tabulated quadrupole moment Q (Stone, IAEA, INDC(NDS)-0833, 2021). A site's number counts its element's sites in the structure's order.", "The remaining notes are on the crystal's structure and ground state.", "In our tests on thirteen oxides of pentavalent V, the gap in r²SCAN was from 13% narrower than the measured one to 30% wider, and more often wider."], "caution": "Some of these results are doubtful; see the notes after them.", "values": {"sites": {"K": {"Vzz_1e21_V_per_m2": -2.35, "asymmetry": 0.38, "isotope": "39K", "quadrupole_coupling_size_MHz": 3.43, "highest_NQR_line_MHz": 1.76}, "V1": {"Vzz_1e21_V_per_m2": 1.74, "asymmetry": 0.53, "Vzz_axis": "at 29° to its shortest bond (to O)", "isotope": "51V", "quadrupole_coupling_size_MHz": 2.18, "highest_NQR_line_MHz": 0.454}, "V2": {"Vzz_1e21_V_per_m2": -2.14, "asymmetry": 0.81, "Vzz_axis": "at 68° to its shortest bond (to O)", "isotope": "51V", "quadrupole_coupling_size_MHz": 2.69, "highest_NQR_line_MHz": 0.535}, "O1": {"Vzz_1e21_V_per_m2": 3.86, "asymmetry": 0.41, "isotope": "17O", "quadrupole_coupling_size_MHz": 2.39, "highest_NQR_line_MHz": 0.695}, "O2": {"Vzz_1e21_V_per_m2": -3.12, "asymmetry": 0.36, "isotope": "17O", "quadrupole_coupling_size_MHz": 1.93, "highest_NQR_line_MHz": 0.567}, "O3": {"Vzz_1e21_V_per_m2": 3.03, "asymmetry": 0.73, "isotope": "17O", "quadrupole_coupling_size_MHz": 1.87, "highest_NQR_line_MHz": 0.518}, "O4": {"Vzz_1e21_V_per_m2": -4.26, "asymmetry": 0.68, "isotope": "17O", "quadrupole_coupling_size_MHz": 2.64, "highest_NQR_line_MHz": 0.736}, "O5": {"Vzz_1e21_V_per_m2": 1.22, "asymmetry": 0.88, "isotope": "17O", "quadrupole_coupling_size_MHz": 0.755, "highest_NQR_line_MHz": 0.204}}}, "structure": {"cell": {"a": 5.001, "b": 8.396, "c": 7.702, "beta": 98.37}, "sites": [["K", "2e", 0.0387, 0.25, 0.4395], ["V", "2e", 0.0735, 0.25, 0.9268], ["V", "4f", 0.4463, 0.5543, 0.1879], ["O", "2e", 0.4068, 0.25, 0.739], ["O", "2e", 0.8901, 0.25, 0.0789], ["O", "4f", 0.1226, 0.6003, 0.2319], ["O", "4f", 0.3179, 0.0877, 0.9942], ["O", "4f", 0.4205, 0.5652, 0.6638]], "relaxed_in": "r²SCAN", "starting_structure": "a calculated one from the Materials Project"}, "ground_state": {"method": "r²SCAN", "program": "dft", "energy_above_hull_meV_per_atom": 0, "magnetic_order": "none"}, "notes_on_the_results": {"notes": ["By Löwdin's projections, V1's d orbitals hold 3.20 electrons, and dxy + dx²−y² − (dxz + dyz)/2 − dz² is −0.12, with z along the axis of Vzz; V2's d orbitals hold 3.24 electrons, and dxy + dx²−y² − (dxz + dyz)/2 − dz² is +0.01, with z along the axis of Vzz. These counts move charge from anions to cations, so they compare only between sites with like neighbours, and to about 0.03 electron. A positive imbalance makes Vzz more positive, but uneven p orbitals, which aren't counted, often outweigh it.", "Where the asymmetry is near 1, Vzz's sign and axis say little."]}, "run_times": {"this_property": ["r²SCAN single point with electric field gradients (24 atoms, 144 k-points): 14 s on 16 vCPUs (AMD EPYC).", "r²SCAN single point (24 atoms, 144 k-points): 15 s on 16 vCPUs (AMD EPYC).", "Together these used 7.7 vCPU-minutes."]}}